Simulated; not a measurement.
{"series": "The ions of WCl₄₋ₙ(OH)ₙ, in the gas", "what_changes": "the number of Cl ligands that OH replaces, n", "about": "These values are gathered from the members' own records, and the series may have further members that aren't given here. A pair of members is compared in the methods that have both. The methods disagree on it if two put it in opposite orders, each by more than any stated margin, and it's otherwise too close to tell if one is within that margin. Signs are counted likewise. A percentage is null where the mean size is within the margin. Agreement between methods doesn't show that they're right.", "quantities": [{"quantity": "the vertical ionisation energy, in eV", "methods_and_checks": ["Single points in PySCF, in a triple-zeta basis with diffuse functions (quadruple zeta for CCSD(T)), on ωB97X-D3(BJ) structures, with a shared spin–orbit shift and, unless the value is vertical, zero-point energy. A member may never have been made. The check that follows covers only the members that are marked as within it. On 24 measured vertical ionisation energies of transition metals' compounds (d⁰ and d¹⁰ halides and oxides, metallocenes and two carbonyls), ωB97M-V is off by a mean of 0.22 eV (2.3%), which passes the limit of 5% that was set beforehand, as do its trends."], "members": [{"member": "WCl4", "ωB97M-V": 8.52, "PBE0-D3(BJ)": 8.37, "r²SCAN-D4": 8.2, "B2GP-PLYP-D3(BJ)": 8.2, "CCSD(T)": 8.32}, {"member": "WCl3(OH)", "ωB97M-V": 8.21, "PBE0-D3(BJ)": 8.05, "r²SCAN-D4": 7.86, "B2GP-PLYP-D3(BJ)": 7.9, "CCSD(T)": 8.02}, {"member": "W(OH)4", "ωB97M-V": 7.4, "PBE0-D3(BJ)": 7.16, "r²SCAN-D4": 6.97, "B2GP-PLYP-D3(BJ)": 7.21, "CCSD(T)": 7.33}], "agreement": {"margin": 0.05, "all methods": {"on_each_member's_sign": {"agree": 3, "disagree": 0}, "on_each_pair's_order": {"agree": 3, "disagree": 0}}, "PBE0-D3(BJ) against ωB97M-V": {"on_each_member's_sign": {"agree": 3, "disagree": 0}, "on_each_pair's_order": {"agree": 3, "disagree": 0}, "mean_difference": -0.183, "mean_absolute_difference_as_percent_of_the_mean_size": 2.3, "mean_absolute_difference_in_changes_between_members_as_percent_of_their_mean_size": 8.0}, "r²SCAN-D4 against ωB97M-V": {"on_each_member's_sign": {"agree": 3, "disagree": 0}, "on_each_pair's_order": {"agree": 3, "disagree": 0}, "mean_difference": -0.367, "mean_absolute_difference_as_percent_of_the_mean_size": 4.6, "mean_absolute_difference_in_changes_between_members_as_percent_of_their_mean_size": 9.8}, "B2GP-PLYP-D3(BJ) against ωB97M-V": {"on_each_member's_sign": {"agree": 3, "disagree": 0}, "on_each_pair's_order": {"agree": 3, "disagree": 0}, "mean_difference": -0.273, "mean_absolute_difference_as_percent_of_the_mean_size": 3.4, "mean_absolute_difference_in_changes_between_members_as_percent_of_their_mean_size": 11.6}, "CCSD(T) against ωB97M-V": {"on_each_member's_sign": {"agree": 3, "disagree": 0}, "on_each_pair's_order": {"agree": 3, "disagree": 0}, "mean_difference": -0.153, "mean_absolute_difference_as_percent_of_the_mean_size": 1.9, "mean_absolute_difference_in_changes_between_members_as_percent_of_their_mean_size": 11.6}}}, {"quantity": "the adiabatic ionisation energy, in eV", "methods_and_checks": ["Single points in PySCF, in a triple-zeta basis with diffuse functions (quadruple zeta for CCSD(T)), on ωB97X-D3(BJ) structures, with a shared spin–orbit shift and, unless the value is vertical, zero-point energy. A member may never have been made. Each ion has the lowest form that any start reached. Other isomers weren't searched for, and may lie lower. The check that follows covers only the members that are marked as within it. On 23 measured adiabatic ionisation energies of transition metals' compounds (small oxides, carbonyls, Cp compounds and three monofluorides), ωB97M-V is off by a mean of 0.22 eV (2.9%), which passes the limit of 5% that was set beforehand, as do its trends."], "members": [{"member": "WCl4", "ωB97M-V": 8.25, "PBE0-D3(BJ)": 8.09, "r²SCAN-D4": 7.96, "B2GP-PLYP-D3(BJ)": 7.98, "CCSD(T)": 8.13}, {"member": "WCl3(OH)", "ωB97M-V": 7.78, "PBE0-D3(BJ)": 7.62, "r²SCAN-D4": 7.46, "B2GP-PLYP-D3(BJ)": 7.53, "CCSD(T)": 7.68}, {"member": "W(OH)4", "ωB97M-V": 6.66, "PBE0-D3(BJ)": 6.46, "r²SCAN-D4": 6.4, "B2GP-PLYP-D3(BJ)": 6.57, "CCSD(T)": 6.74}], "agreement": {"margin": 0.05, "all methods": {"on_each_member's_sign": {"agree": 3, "disagree": 0}, "on_each_pair's_order": {"agree": 3, "disagree": 0}}, "PBE0-D3(BJ) against ωB97M-V": {"on_each_member's_sign": {"agree": 3, "disagree": 0}, "on_each_pair's_order": {"agree": 3, "disagree": 0}, "mean_difference": -0.173, "mean_absolute_difference_as_percent_of_the_mean_size": 2.3, "mean_absolute_difference_in_changes_between_members_as_percent_of_their_mean_size": 2.5}, "r²SCAN-D4 against ωB97M-V": {"on_each_member's_sign": {"agree": 3, "disagree": 0}, "on_each_pair's_order": {"agree": 3, "disagree": 0}, "mean_difference": -0.29, "mean_absolute_difference_as_percent_of_the_mean_size": 3.8, "mean_absolute_difference_in_changes_between_members_as_percent_of_their_mean_size": 3.8}, "B2GP-PLYP-D3(BJ) against ωB97M-V": {"on_each_member's_sign": {"agree": 3, "disagree": 0}, "on_each_pair's_order": {"agree": 3, "disagree": 0}, "mean_difference": -0.203, "mean_absolute_difference_as_percent_of_the_mean_size": 2.7, "mean_absolute_difference_in_changes_between_members_as_percent_of_their_mean_size": 11.3}, "CCSD(T) against ωB97M-V": {"on_each_member's_sign": {"agree": 3, "disagree": 0}, "on_each_pair's_order": {"agree": 3, "disagree": 0}, "mean_difference": -0.0467, "mean_absolute_difference_as_percent_of_the_mean_size": 1.3, "mean_absolute_difference_in_changes_between_members_as_percent_of_their_mean_size": 12.6}}}, {"quantity": "the adiabatic electron affinity, in eV", "methods_and_checks": ["Single points in PySCF, in a triple-zeta basis with diffuse functions (quadruple zeta for CCSD(T)), on ωB97X-D3(BJ) structures, with a shared spin–orbit shift and, unless the value is vertical, zero-point energy. A member may never have been made. Each ion has the lowest form that any start reached. Other isomers weren't searched for, and may lie lower. The check that follows covers only the members that are marked as within it. On 36 measured adiabatic electron affinities of transition metals' compounds (mostly oxides and carbonyls, with only two halides), ωB97M-V is off by a mean of 0.20 eV (9.8%), which passes the limit of 12% that was set beforehand, as do its trends."], "members": [{"member": "WCl4", "ωB97M-V": 2.3, "PBE0-D3(BJ)": 2.12, "r²SCAN-D4": 1.97, "B2GP-PLYP-D3(BJ)": 2.1, "CCSD(T)": 2.26}, {"member": "WCl3(OH)", "ωB97M-V": 2.12, "PBE0-D3(BJ)": 2.0, "r²SCAN-D4": 1.91, "B2GP-PLYP-D3(BJ)": 1.98, "CCSD(T)": 2.14}, {"member": "W(OH)4", "ωB97M-V": 0.81, "PBE0-D3(BJ)": 0.64, "r²SCAN-D4": 0.54, "B2GP-PLYP-D3(BJ)": 0.71, "CCSD(T)": 0.89}], "agreement": {"margin": 0.05, "all methods": {"on_each_member's_sign": {"agree": 3, "disagree": 0}, "on_each_pair's_order": {"agree": 3, "disagree": 0}}, "PBE0-D3(BJ) against ωB97M-V": {"on_each_member's_sign": {"agree": 3, "disagree": 0}, "on_each_pair's_order": {"agree": 3, "disagree": 0}, "mean_difference": -0.157, "mean_absolute_difference_as_percent_of_the_mean_size": 9.0, "mean_absolute_difference_in_changes_between_members_as_percent_of_their_mean_size": 4.0}, "r²SCAN-D4 against ωB97M-V": {"on_each_member's_sign": {"agree": 3, "disagree": 0}, "on_each_pair's_order": {"agree": 3, "disagree": 0}, "mean_difference": -0.27, "mean_absolute_difference_as_percent_of_the_mean_size": 15.5, "mean_absolute_difference_in_changes_between_members_as_percent_of_their_mean_size": 8.1}, "B2GP-PLYP-D3(BJ) against ωB97M-V": {"on_each_member's_sign": {"agree": 3, "disagree": 0}, "on_each_pair's_order": {"agree": 3, "disagree": 0}, "mean_difference": -0.147, "mean_absolute_difference_as_percent_of_the_mean_size": 8.4, "mean_absolute_difference_in_changes_between_members_as_percent_of_their_mean_size": 6.7}, "CCSD(T) against ωB97M-V": {"on_each_member's_sign": {"agree": 3, "disagree": 0}, "on_each_pair's_order": {"agree": 3, "disagree": 0}, "mean_difference": 0.02, "mean_absolute_difference_as_percent_of_the_mean_size": 2.7, "mean_absolute_difference_in_changes_between_members_as_percent_of_their_mean_size": 8.1}}}, {"quantity": "the peak of the total cross section for ionisation by electrons, in Å²", "methods_and_checks": ["The binary-encounter-Bethe (BEB) model, on PySCF's Hartree–Fock orbitals with its threshold moved to DFT's ionisation energy, or on G₀W₀'s levels from ωB97X-D3(BJ). Both have core potentials beyond Ne. On 1 measured peak cross section of a transition metal's compound, BEB on Hartree–Fock's levels is off by 0.30 Å² (2.0%), but that is too few to judge."], "members": [{"member": "WCl4", "BEB on Hartree–Fock's levels": 16.0, "BEB on G₀W₀'s levels": 18.6}, {"member": "WCl3(OH)", "BEB on Hartree–Fock's levels": 14.7, "BEB on G₀W₀'s levels": 17.4}, {"member": "W(OH)4", "BEB on Hartree–Fock's levels": 12.0, "BEB on G₀W₀'s levels": 14.3}], "agreement": {"BEB on G₀W₀'s levels against BEB on Hartree–Fock's levels": {"on_each_member's_sign": {"agree": 3, "disagree": 0}, "on_each_pair's_order": {"agree": 3, "disagree": 0}, "mean_difference": 2.53, "mean_absolute_difference_as_percent_of_the_mean_size": 17.8, "mean_absolute_difference_in_changes_between_members_as_percent_of_their_mean_size": 10.0}}}, {"quantity": "the mean static electronic polarisability, in Å³", "methods_and_checks": ["ωB97M-V without its VV10 term, in PySCF, with all electrons in x2c-TZVPPall and diffuse functions. The polarisability is the electronic part alone, from the dipole in small static fields. The check that follows covers only the members that are marked as within it. On 16 measured polarisabilities (of hydrides, halides, three metallocenes and OsO4), ωB97M-V is off by a mean of 0.31 Å³ (3.6%), which passes the limit of 6% that was set beforehand, as do its trends."], "members": [{"member": "WCl4", "ωB97M-V": 15.3}, {"member": "WCl3(OH)", "ωB97M-V": 13.4}, {"member": "W(OH)4", "ωB97M-V": 9.68}]}]}